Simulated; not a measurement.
{"formula": "CsBr", "space_group": "Fm-3m", "property": "band gap", "method": {"name": "HSE06, without phonons or spin–orbit coupling, but for the values that name the coupling", "program": "dft", "known_error": "In our tests on ten ionic halides to which it gave 4 to 6 eV, HSE06 was 1.1 to 2.6 eV narrower than the measured band gap."}, "notes": ["The change that spin–orbit coupling makes to the gap is from HSE06 made self-consistent with it."], "structure": {"cell": {"a": 7.223}, "sites": [["Cs", "4a", 0, 0, 0], ["Br", "4b", 0.5, 0.5, 0.5]], "relaxed_in": "r²SCAN+rVV10", "starting_structure": "a calculated one from the Materials Project"}, "values": {"band_gap_eV": 5.57, "gap_type": "direct", "valence_top_at": "Γ", "conduction_bottom_at": "Γ", "least_direct_gap_eV": 5.57, "band_gap_with_spin_orbit_eV": 5.39, "least_direct_gap_with_spin_orbit_eV": 5.39}, "measured": ["Measured on CsBr (CsCl type, Pm-3m): band gap 7.3 eV (mostly low-temperature values).", "Measured on CsBr (Pm-3m): band gap 7.3 eV.", "Measured on CsBr (Pm-3m): band gap 7.18 eV."], "ground_state": {"method": "r²SCAN+rVV10", "program": "dft", "energy_above_hull_meV_per_atom": 42, "band_gap_eV": 4.87, "magnetic_order": "none"}, "notes_on_the_results": {"notes": ["The remaining notes are on the crystal's structure and ground state.", "The crystal lies 42 meV per atom above another structure of this formula, a measured one (COD 9008788) in space group Pm-3m."]}, "run_times": {"this_property": ["HSE06 single point (2 atoms, 4×4×4 k-mesh): 5 s on 16 vCPUs (AMD EPYC).", "r²SCAN+SOC single point with band energies (2 atoms, 4×4×4 k-mesh, with a search for the band edges over many further k-points): 5 s on 4 vCPUs (AMD EPYC).", "HSE06+SOC single point (2 atoms, 4×4×4 k-mesh): 13 s on 16 vCPUs (AMD EPYC).", "r²SCAN single point, 2 runs (2 atoms): 5 s (5×5×5 k-mesh) and 5 s (432 k-points) on 4 vCPUs (AMD EPYC).", "r²SCAN single point with band energies, 2 runs (2 atoms, 5×5×5 k-mesh): 3 s (bands at 5 k-points) and 8 s (bands at 29 k-points) on 4 vCPUs (AMD EPYC).", "Together these used 6.5 vCPU-minutes."]}}